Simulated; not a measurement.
{"formula": "EuSe", "space_group": "Fm-3m", "property": "the optical frequencies, with the atoms that move in each", "method": {"name": "lattice dynamics at Γ, starting from the crystal as relaxed in r²SCANh", "program": "our DFT code", "run_in": "r²SCANh", "as_run": ["Our DFT code calculated the vibrations at Γ from displacements in r²SCANh, for the relaxed crystal, in its magnetic order."], "in_general": "The harmonic frequencies at the zone centre of the primitive cell are calculated in the ground state's own method and magnetic order, for a metal or an insulator. They leave out the longitudinal shift, anharmonicity and the rest of the zone, so they can't show that a crystal is stable. Against 15 or more crystals' measurements, r²SCAN's and HSE06's highest frequency was typically 2 or 3% off, more if soft. Our DFT code gives the force constants, or VASP the forces on displaced atoms, from which our own scripts take them. The scripts impose the crystal's symmetry and the acoustic sum rule, and find the modes."}, "structure": {"cell": {"a": 6.177}, "sites": [["Eu", "4a", 0, 0, 0], ["Se", "4b", 0.5, 0.5, 0.5]], "relaxed_in": "r²SCANh", "starting_structure": "a measured one from the Crystallography Open Database"}, "values": {"lowest_optical_vibration_at_Γ_in_cm⁻¹": 125, "highest_vibration_at_Γ_without_the_longitudinal_shift_in_cm⁻¹": 125}, "notes_on_the_results": {"notes": ["Our DFT code calculated the vibrations at Γ from displacements in r²SCANh, for the relaxed crystal, in its magnetic order.", "Optical vibrations at Γ in cm⁻¹: 125 (×3). Its kinetic energy is 66% Se and 34% Eu.", "Each element's frequency in cm⁻¹, if one of its atoms moved in every primitive cell, all in step, with the other atoms held, as a root mean square over sites and directions: Eu 73 and Se 101. The root mean square of all the frequencies at Γ, with the three acoustic ones as zero, is 88 cm⁻¹."]}, "run_times": {"this_calculation": ["Our DFT code, r²SCANh finite-difference Γ-point phonons with their ground state (2 atoms, 9×9×9 k-mesh, spin-polarised): 2.8 min on 32 vCPUs (Intel Xeon)."]}}